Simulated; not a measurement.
{"formula": "SrBi2Nb2O9", "space_group": "Cmc2_1", "property": "the electronic and static permittivities, Born charges and optical vibrations at Γ", "method": {"name": "the dielectric response, starting from the crystal as relaxed in PBEsol", "program": "our DFT code", "run_in": "PBEsol", "as_run": ["Our DFT code calculated the response to a field and the vibrations at Γ by perturbation theory in PBEsol, for the relaxed crystal."], "by_quantity": ["birefringence: PBEsol, of the electrons alone, at long wavelengths; in size", "refractive index: PBEsol, of the electrons alone, at long wavelengths"], "in_general": "Perturbation theory gives the electronic permittivity and, except in most magnets, the Born charges. Where it can't take the ground state's functional, another stands in. Harmonic vibrations give the ions' part. Against measurements, r²SCAN's electronic permittivity was typically 5% off (HSE06's 2%), at worst 31% high or 66% low, and the top frequency 3%. Across 120 crystals, r²SCAN's static permittivity was typically 4% off below 20, and 21% above. Our DFT code gives the electrons' response and force constants. A repeat uses VASP. Our own scripts take slopes where runs give only forces or Berry phases, impose symmetry and sum rules, find the modes, and apply Gonze and Lee's formulas."}, "notes": ["Our DFT code calculated the response to a field and the vibrations at Γ by perturbation theory in PBEsol, for the relaxed crystal."], "values": {"electronic_permittivity": 6.08, "static_permittivity": 81.8, "refractive_index": 2.466, "birefringence": 0.037, "lowest_optical_vibration_at_Γ_in_cm⁻¹": 44, "highest_vibration_at_Γ_without_the_longitudinal_shift_in_cm⁻¹": 870, "highest_vibration_at_Γ_with_the_longitudinal_shift_in_cm⁻¹": 870}, "structure": {"cell": {"a": 24.869, "b": 5.543, "c": 5.554}, "sites": [["Sr", "4a", 0, 0.2491, 0], ["Bi", "8b", 0.1996, 0.2192, 0.0679], ["Nb", "8b", 0.0835, 0.2507, 0.4923], ["O", "4a", 0, 0.301, 0.461], ["O", "8b", 0.0669, 0.021, 0.7385], ["O", "8b", 0.0857, 0.4699, 0.1918], ["O", "8b", 0.1568, 0.1778, 0.4616], ["O", "8b", 0.2488, 0.4853, 0.2841]], "relaxed_in": "PBEsol", "starting_structure": "a calculated one from the Materials Project"}, "notes_on_the_results": {"notes": ["Electronic permittivity ε∞, with the ions held: 6.02 along a, 6.20 along b and 6.03 along c, with a mean of 6.08. Well below the gap and above the vibrations, the mean gives a refractive index of 2.466, and the birefringence is 0.037.", "Born charges in e, as means over directions, with their range over an element's sites: Sr +2.55, Bi +4.56, Nb +7.72, O −3.20 to −2.79.", "Static permittivity, with the ions free and the cell held: 138 along a, 56.4 along b and 50.8 along c, with a mean of 81.8. Of the 75.7 that the ions add to the mean, 36.3 comes from the vibration at 44 cm⁻¹ (kinetic energy 53% Bi and 31% O) and 8.39 from that at 201 cm⁻¹ (74% O and 16% Nb). The polar vibrations' mean frequency, weighted by what each adds and taken over inverse squares, is 59 cm⁻¹.", "Optical vibrations at Γ, without the longitudinal shift, run from 44 to 870 cm⁻¹, and number 81. The lowest one's kinetic energy is 53% Bi and 31% O, and the highest one's 99% O. With the field that a long polar wave brings, the highest frequency in any direction is 870 cm⁻¹."]}, "run_times": {"this_calculation": ["Our DFT code, PBEsol DFPT Γ-point phonons, permittivity and Born charges with their ground state (28 atoms, 48 k-points, further k-points of its own for the field's response): 2.9 min on 16 vCPUs (Intel Xeon).", "Our DFT code, PBEsol DFPT Γ-point phonons with their ground state (28 atoms, 160 k-points): 4.7 min on 16 vCPUs (Intel Xeon).", "Together these used 2.0 vCPU-hours."]}}